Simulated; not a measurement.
{"formula": "Ni7SbP2", "space_group": "I4/mmm", "property": "relaxed structure and formation energy", "method": {"name": "r²SCAN", "program": "dft", "known_error": "On compounds other than oxides and halides in our tests, it missed measured formation enthalpies by 0.06 eV per atom and volumes by 1.6% on average. Its competing phases and elements may have used any of our builds. Put on one zero, their energies agreed within 0.13 meV per atom in nine of ten, but about one magnetic run in fifty ended in another state."}, "notes": ["A learned potential took the relaxation's first steps, and DFT finished it. No distortion of lower symmetry was looked for, except any that an order of spins or orbitals brings, so the crystal may be unstable against one.", "The values with spin–orbit coupling rest on a further run, with no atom moved. All the others leave it out.", "The hull is built from a list of measured and predicted phases of these elements, in the same method. Most of those were relaxed by a learned potential and then loosely by DFT, which in a few left the potential's cell as it was.", "In our tests the cohesive energies of 22 transition metals missed by 0.4 eV per atom on average, and a compound carries its elements' errors in proportion.", "The states at the Fermi level are averaged over about 0.1 eV.", "A label such as Ni1 counts that element's sites, in the structure's order.", "Our list of phases has no other structure of this formula, so none was compared.", "This is the lowest state found from eight collinear starts."], "structure": {"cell": {"a": 3.694, "c": 17.633}, "sites": [["Ni", "2a", 0, 0, 0], ["Ni", "4d", 0, 0.5, 0.25], ["Ni", "8g", 0, 0.5, 0.1057], ["Sb", "2b", 0, 0, 0.5], ["P", "4e", 0, 0, 0.1753]], "relaxed_in": "r²SCAN", "before_relaxation": {"source": "a calculated one from the Alexandria database", "space_group": "I4/mmm", "cell": {"a": 3.723, "c": 17.89}, "sites": [["Ni", "2a", 0, 0, 0], ["Ni", "4d", 0, 0.5, 0.25], ["Ni", "8g", 0, 0.5, 0.1062], ["Sb", "2b", 0, 0, 0.5], ["P", "4e", 0, 0, 0.1758]]}}, "values": {"formation_energy_eV_per_atom": -0.388, "energy_above_hull_meV_per_atom": 13, "cohesive_energy_eV_per_atom": 4.58, "band_gap_eV": 0.0, "states_at_fermi_level_per_eV_per_atom": 0.62, "unenhanced_sommerfeld_coefficient_mJ_per_K2_per_mol_of_atoms": 1.46, "density_g_per_cm3": 8.21, "volume_Å3_per_atom": 12.03, "magnetic_order": "none", "formation_energy_with_spin_orbit_eV_per_atom": -0.386, "band_gap_with_spin_orbit_eV": 0.0, "states_at_fermi_level_with_spin_orbit_per_eV_per_atom": 0.62, "dimensions_of_bonding": 3, "is_polar": false, "nearest_neighbours_Å": {"Ni–P": 2.22, "Ni–Sb": 2.61}, "neighbours": {"Ni1": "4 Sb at 2.61 Å and 8 Ni at 2.62 Å [cuboctahedron]", "Ni2": "4 P at 2.27 Å and 6 Ni (2 at 2.54 and 4 at 2.61 Å) [NiP₄ tetrahedron]", "Ni3": "2 P at 2.22 Å (113° apart), 7 Ni (1 at 2.54, 4 at 2.61 and 2 at 2.62 Å) and 2 Sb at 2.62 Å", "Sb": "12 Ni (4 at 2.61 and 8 at 2.62 Å) [cuboctahedron]", "P": "8 Ni (4 at 2.22 and 4 at 2.27 Å) [PNi₈ cube]"}, "shortest_distances_of_other_pairs_Å": {"Sb–Sb": 3.69}, "lowest_mixture_of_other_formulas": [{"formula": "Ni3P", "space_group": "I-4", "share_of_atoms": 0.8, "formation_energy_eV_per_atom": -0.438, "structure_is_from": "the Materials Project"}, {"formula": "NiSb", "space_group": "P6_3/mmc", "share_of_atoms": 0.2, "formation_energy_eV_per_atom": -0.255, "structure_is_from": "the Materials Project"}], "energy_above_that_mixture_meV_per_atom": 13}, "notes_on_the_results": {"notes": ["Through its 4 P, Ni2 shares edges with 6 Ni, and corners with 16 Ni (Ni–P–Ni 109 to 178°). Through its 2 P, Ni3 shares an edge with 1 Ni, and corners with 12 Ni (Ni–P–Ni 72 to 178°). That count leaves out Sb.", "The formation energy is relative to ferromagnetic fcc Ni, rhombohedral Sb and black P (measured enthalpies usually start from red P or else from white P, which lies higher).", "The relaxed crystal is itself among the listed phases, one from Alexandria."]}, "run_times": {"relaxation_and_ground_state": ["The learned potential PET-OMat, first guess at the structure, which DFT may not use (10 atoms): 8 s on 4 vCPUs (AMD EPYC).", "r²SCAN single point, 11 runs: from 8 s (10 atoms, 256 k-points, light settings) to 61 s (20 atoms, 128 k-points, spin-polarised, light settings) on 4 vCPUs (AMD EPYC), summing to 3.8 min.", "r²SCAN single point, 2 runs (10 atoms, 800 k-points, spin-polarised): 14 to 15 s each on 16 vCPUs (AMD EPYC).", "r²SCAN relaxation, 2 runs (10 atoms, 400 k-points, spin-polarised): 14 s (4 steps) and 15 s (5 steps) on 16 vCPUs (AMD EPYC).", "r²SCAN single point with band energies (10 atoms, 512 k-points, bands at 184 k-points): 10 s on 16 vCPUs (AMD EPYC).", "r²SCAN single point with density of states (10 atoms, 144 k-points, 1,152-point k-mesh for the density of states): 20 s on 4 vCPUs (AMD EPYC).", "r²SCAN+SOC single point with density of states (10 atoms, 144 k-points, 1,152-point k-mesh for the density of states): 19 s on 16 vCPUs (AMD EPYC).", "Together these used 40 vCPU-minutes."]}}